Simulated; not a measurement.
{"material": "Co₃Sn₂", "family": "alloyed compounds of solder joints and wire bonds", "design": {"compound": "Co3Sn2", "pad_additive": "none", "pad_percent": 30, "solder_additive": "none", "solder_percent": 20}, "formula": "Co3Sn2", "started_from": "a structure of the plain compound from a list of calculated crystals, which a learned potential may have relaxed", "space_group_of_that_start": "Pnma", "method": "r²SCAN, at 0 K, with the cell and atoms relaxed and without spin–orbit coupling", "check_against_measurements": {"summary": "For plain compounds the change of volume passed its check against diffraction, where differences between two missed by 1.6 percentage points (root mean square, 106 crystals), or 2.1 for those of Fe and Co (19). So did an additive's effect on it in alloys without Fe or Co, missing by 0.8 in 10 series. The heat was compared with calorimetry on 52 crystals, and on 11 additions, whose effects it missed by 3.7 kJ for each mole of atoms, against a bar of 2.5, and the energy above rivals is unchecked.", "properties": {"change of volume": {"bar": "missed, with an error in an additive's effect of 1.01 percentage points in alloys with Fe or Co, the only ones that missed, against a bar of 1 and 1.7 for predicting no change", "least_change_taken_as_resolved": "2.2 percentage points"}, "heat of reaction": {"bar": "missed, with an error in a change of 11 kJ for each mole of atoms, against a bar of 8 and 27 for predicting no change", "least_change_taken_as_resolved": "11.1 kJ/mol of atoms"}}}, "warnings": "The compound is in the lowest of the ordered structures that were tried, which isn't always the one that is known, and it may form only when hot or under pressure. Most measured compounds of Cu, Ni, Fe and Co give out more heat than is calculated, so a positive heat needn't mean that one doesn't form. The rivals are the elements and a list of binary compounds, calculated in the same way, with no solid solutions or ternary compounds. Phonons aren't tested.", "volume_change_on_forming_from_the_solid_elements_percent": -12.06, "heat_of_formation_kJ_per_mole_of_atoms": 2.79, "energy_above_its_rivals_kJ_per_mole_of_atoms": 3.72, "rivals_lowest_mixture_by_shares_of_the_atoms": {"Co": 0.2, "CoSn": 0.8}, "largest_move_of_an_atom_on_relaxing_angstrom": 0.07, "largest_strain_of_the_cells_shape_percent": 3.0, "passes_the_test_of_stability": true, "test_of_stability": "On relaxing, no atom moves by over 0.6 Å and the cell's shape strains by at most 12%. The crystal also lies at most 5 kJ for each mole of atoms above its rivals, or, if the compound without additives already lies above its own rivals, at most 5 kJ more than that.", "volume_cubic_angstrom_per_atom": 15.301, "density_g_per_cm3": 8.991, "structure_before_relaxing": {"cell_angstrom": [[7.0096, 0.0, 0.0], [0.0, 5.2471, 0.0], [0.0, 0.0, 8.1743]], "symbols": ["Co", "Co", "Co", "Co", "Co", "Co", "Co", "Co", "Co", "Co", "Co", "Co", "Sn", "Sn", "Sn", "Sn", "Sn", "Sn", "Sn", "Sn"], "fractional_positions": [[0.41653, 0.25, 0.62584], [0.91653, 0.25, 0.87416], [0.58347, 0.75, 0.37416], [0.08347, 0.75, 0.12584], [0.73397, 0.00884, 0.62258], [0.23397, 0.49116, 0.87742], [0.26603, 0.50884, 0.37742], [0.76603, 0.99116, 0.12258], [0.26603, 0.99116, 0.37742], [0.76603, 0.50884, 0.12258], [0.73397, 0.49116, 0.62258], [0.23397, 0.00884, 0.87742], [0.10094, 0.25, 0.14775], [0.60094, 0.25, 0.35225], [0.89906, 0.75, 0.85225], [0.39906, 0.75, 0.64775], [0.06151, 0.25, 0.59224], [0.56151, 0.25, 0.90776], [0.93849, 0.75, 0.40776], [0.43849, 0.75, 0.09224]]}, "structure_after_relaxing": {"cell_angstrom": [[7.1638, -0.0, 0.0], [-0.0, 5.1223, 0.0], [0.0, 0.0, 8.3394]], "symbols": ["Co", "Co", "Co", "Co", "Co", "Co", "Co", "Co", "Co", "Co", "Co", "Co", "Sn", "Sn", "Sn", "Sn", "Sn", "Sn", "Sn", "Sn"], "fractional_positions": [[0.41202, 0.25, 0.62103], [0.91202, 0.25, 0.87897], [0.58798, 0.75, 0.37897], [0.08798, 0.75, 0.12103], [0.72368, 0.00935, 0.62124], [0.22368, 0.49065, 0.87876], [0.27632, 0.50935, 0.37876], [0.77632, 0.99065, 0.12124], [0.27632, 0.99065, 0.37876], [0.77632, 0.50935, 0.12124], [0.72368, 0.49065, 0.62124], [0.22368, 0.00935, 0.87876], [0.10532, 0.25, 0.15094], [0.60532, 0.25, 0.34906], [0.89468, 0.75, 0.84906], [0.39468, 0.75, 0.65094], [0.05613, 0.25, 0.59699], [0.55613, 0.25, 0.90301], [0.94387, 0.75, 0.40301], [0.44387, 0.75, 0.09699]]}, "moments_from_a_parallel_start_bohr_magnetons": [1.32, 1.32, 1.32, 1.32, 1.64, 1.64, 1.64, 1.64, 1.64, 1.64, 1.64, 1.64, -0.06, -0.06, -0.06, -0.06, -0.03, -0.03, -0.03, -0.03], "unused_percentage": "Where the design's additive is \"none\", nothing is added, and the percentage beside it has no effect.", "run_times": ["r²SCAN relaxation of the cell, 2 runs (20 atoms): 974 to 1,635 s each on 16 vCPUs (Intel Xeon)."]}